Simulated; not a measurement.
{"series": "Core levels after adsorption of SiCl2 on the metals, nitrides and oxides that meet in selective deposition", "what_changes": "the surface", "about": "These values are gathered from the members' own records, and the series may have further members that aren't given here. A pair of members is compared in the methods that have both. The methods disagree on it if two put it in opposite orders, each by more than any stated margin, and it's otherwise too close to tell if one is within that margin. Signs are counted likewise. A percentage is null where the mean size is within the margin. Agreement between methods doesn't show that they're right.", "quantities": [{"quantity": "Si 2p3/2 binding energy from the Fermi level, in eV", "methods_and_checks": ["Plane-wave PAW DFT in VASP 6.6.1, as the difference of total energies with and without a core hole, corrected on a surface for the hole's periodic images. Each functional takes the same structure, which r²SCAN+rVV10 in our DFT code relaxed, mostly from a learned potential's proposal. Each element's binding energies are tied to one measured line, so the functionals' agreement on their size shows little, and it's their changes between members that test them. The runs have a frozen core, and on our test molecules r²SCAN's 2p shifts of Al, Si, P and S were on average 6 to 7% larger than all-electron PySCF's, by up to 0.6 eV, and some metals' were off by as large a share or more. A small shift whose initial- and final-state parts nearly cancel can be off by a larger one. A member with unlike atoms of an element gives the sort that its note names. Unless the quantity names an element, that atom can be of another element from one member to the next, as the one that binds comes first. Outside metals each face has its own zero, its vacuum level, so a change of binding energy between faces includes that of their potentials, and spectra wouldn't show it as it stands. Members can differ in their site and coverage, and their own records have the known errors."], "members": [{"member": "bare Cu(111)", "note": "2p3/2 of Si in SiCl2, bonded to 2 Cl, and to 3 Cu of the surface; its sort is unchecked against measurements", "r²SCAN": 100.38, "RPBE": 100.4, "PBEsol": 100.51}, {"member": "bare Ru(0001)", "note": "2p3/2 of Si in SiCl2, bonded to 2 Cl, and to 3 Ru of the surface; its sort is unchecked against measurements", "r²SCAN": 100.08, "RPBE": 100.09, "PBEsol": 100.16}, {"member": "Ru(0001), with a quarter layer of O in hcp hollows (2×2)", "note": "2p3/2 of Si in SiCl2, bonded to 2 Cl, and to O and Ru of the surface; its sort is unchecked against measurements", "r²SCAN": 100.83, "RPBE": 100.79, "PBEsol": 100.81}, {"member": "bare Mo(110)", "note": "2p3/2 of Si in SiCl2, bonded to 2 Cl, and to 3 Mo of the surface; its sort is unchecked against measurements", "r²SCAN": 100.04, "RPBE": 100.06, "PBEsol": 100.18}, {"member": "bare TiN(100)", "note": "2p3/2 of Si in SiCl2, bonded to 2 Cl, and to N and Ti of the surface; its sort is unchecked against measurements", "r²SCAN": 101.18, "RPBE": 101.07, "PBEsol": 101.15}], "agreement": {"margin": 0.1, "all methods": {"on_each_member's_sign": {"agree": 5, "disagree": 0}, "on_each_pair's_order": {"agree": 9, "disagree": 0, "too_close_to_tell": 1}}, "RPBE against r²SCAN": {"on_each_member's_sign": {"agree": 5, "disagree": 0}, "on_each_pair's_order": {"agree": 9, "disagree": 0, "too_close_to_tell": 1}, "mean_difference": -0.02, "mean_absolute_difference_as_percent_of_the_mean_size": 0.0, "mean_absolute_difference_in_changes_between_members_as_percent_of_their_mean_size": 10.6}, "PBEsol against r²SCAN": {"on_each_member's_sign": {"agree": 5, "disagree": 0}, "on_each_pair's_order": {"agree": 9, "disagree": 0, "too_close_to_tell": 1}, "mean_difference": 0.06, "mean_absolute_difference_as_percent_of_the_mean_size": 0.1, "mean_absolute_difference_in_changes_between_members_as_percent_of_their_mean_size": 16.2}}}, {"quantity": "shift from free SiCl2's Si bonded to 2 Cl, in eV", "methods_and_checks": ["Plane-wave PAW DFT in VASP 6.6.1, as the difference of total energies with and without a core hole, corrected on a surface for the hole's periodic images. Each functional takes the same structure, which r²SCAN+rVV10 in our DFT code relaxed, mostly from a learned potential's proposal. Each element's binding energies are tied to one measured line, so the functionals' agreement on their size shows little, and it's their changes between members that test them. The runs have a frozen core, and on our test molecules r²SCAN's 2p shifts of Al, Si, P and S were on average 6 to 7% larger than all-electron PySCF's, by up to 0.6 eV, and some metals' were off by as large a share or more. A small shift whose initial- and final-state parts nearly cancel can be off by a larger one. A member with unlike atoms of an element gives the sort that its note names. Unless the quantity names an element, that atom can be of another element from one member to the next, as the one that binds comes first. Outside metals each face has its own zero, its vacuum level, so a change of binding energy between faces includes that of their potentials, and spectra wouldn't show it as it stands. Members can differ in their site and coverage, and their own records have the known errors."], "members": [{"member": "bare Cu(111)", "note": "2p3/2 of Si in SiCl2, bonded to 2 Cl, and to 3 Cu of the surface; counted from free SiCl2's Si bonded to 2 Cl; its sort is unchecked against measurements", "r²SCAN": -3.99, "RPBE": -4.06, "PBEsol": -3.79}, {"member": "bare Ru(0001)", "note": "2p3/2 of Si in SiCl2, bonded to 2 Cl, and to 3 Ru of the surface; counted from free SiCl2's Si bonded to 2 Cl; its sort is unchecked against measurements", "r²SCAN": -4.1, "RPBE": -4.12, "PBEsol": -3.89}, {"member": "Ru(0001), with a quarter layer of O in hcp hollows (2×2)", "note": "2p3/2 of Si in SiCl2, bonded to 2 Cl, and to O and Ru of the surface; counted from free SiCl2's Si bonded to 2 Cl; its sort is unchecked against measurements", "r²SCAN": -3.19, "RPBE": -3.26, "PBEsol": -3.12}, {"member": "bare Mo(110)", "note": "2p3/2 of Si in SiCl2, bonded to 2 Cl, and to 3 Mo of the surface; counted from free SiCl2's Si bonded to 2 Cl; its sort is unchecked against measurements", "r²SCAN": -4.55, "RPBE": -4.57, "PBEsol": -4.31}, {"member": "bare TiN(100)", "note": "2p3/2 of Si in SiCl2, bonded to 2 Cl, and to N and Ti of the surface; counted from free SiCl2's Si bonded to 2 Cl; its sort is unchecked against measurements", "r²SCAN": -5.34, "RPBE": -5.37, "PBEsol": -5.17}, {"member": "β-Si₃N₄(0001) with 6.0 NH₂ and 6.0 NH per nm²", "note": "2p3/2 of Si in SiCl2, bonded to 2 Cl, and to N of the surface; counted from free SiCl2's Si bonded to 2 Cl; its sort is unchecked against measurements", "r²SCAN": -3.99, "HSE06": -4.07, "PBEsol": -3.99}, {"member": "hydroxylated α-Al₂O₃(0001), with 15.3 bridging OH per nm²", "note": "2p3/2 of Si in SiCl2, bonded to 2 Cl, and to O of the surface; counted from free SiCl2's Si bonded to 2 Cl; its sort is unchecked against measurements", "r²SCAN": -3.37, "HSE06": -3.46, "PBEsol": -3.36}, {"member": "hydroxylated monoclinic HfO₂(-111), with 2.3 terminal OH and 2.3 bridging OH per nm²", "note": "2p3/2 of Si in SiCl2, bonded to 2 Cl, and to O of the surface; counted from free SiCl2's Si bonded to 2 Cl; its own record has a doubt; its sort is unchecked against measurements", "r²SCAN": -2.55, "HSE06": -2.58, "PBEsol": -2.59}, {"member": "amorphous SiO₂ with 4.1 OH per nm²", "note": "2p3/2 of Si in SiCl2, bonded to 2 Cl, and to O of the surface; counted from free SiCl2's Si bonded to 2 Cl; its sort is unchecked against measurements", "r²SCAN": -1.38, "HSE06": -1.42, "PBEsol": -1.4}, {"member": "α-cristobalite SiO₂(101) with 4.9 single silanols per nm²", "note": "2p3/2 of Si in SiCl2, bonded to 2 Cl, and to O of the surface; counted from free SiCl2's Si bonded to 2 Cl; its sort is unchecked against measurements", "r²SCAN": -1.41, "HSE06": -1.43, "PBEsol": -1.43}, {"member": "α-cristobalite SiO₂(101) with 2.4 OSiMe₃ and 2.4 OH per nm²", "note": "2p3/2 of Si in SiCl2, bonded to 2 Cl, and to O of the surface; counted from free SiCl2's Si bonded to 2 Cl; its sort is unchecked against measurements", "r²SCAN": -2.25, "HSE06": -2.29, "PBEsol": -2.3}], "agreement": {"margin": 0.1, "all methods": {"on_each_member's_sign": {"agree": 11, "disagree": 0}, "on_each_pair's_order": {"agree": 51, "disagree": 0, "too_close_to_tell": 4}}, "PBEsol against r²SCAN": {"on_each_member's_sign": {"agree": 11, "disagree": 0}, "on_each_pair's_order": {"agree": 51, "disagree": 0, "too_close_to_tell": 4}, "mean_difference": 0.07, "mean_absolute_difference_as_percent_of_the_mean_size": 2.9, "mean_absolute_difference_in_changes_between_members_as_percent_of_their_mean_size": 8.6}, "HSE06 against r²SCAN": {"on_each_member's_sign": {"agree": 6, "disagree": 0}, "on_each_pair's_order": {"agree": 14, "disagree": 0, "too_close_to_tell": 1}, "mean_difference": -0.05, "mean_absolute_difference_as_percent_of_the_mean_size": 2.0, "mean_absolute_difference_in_changes_between_members_as_percent_of_their_mean_size": 2.6}, "RPBE against r²SCAN": {"on_each_member's_sign": {"agree": 5, "disagree": 0}, "on_each_pair's_order": {"agree": 9, "disagree": 0, "too_close_to_tell": 1}, "mean_difference": -0.042, "mean_absolute_difference_as_percent_of_the_mean_size": 1.0, "mean_absolute_difference_in_changes_between_members_as_percent_of_their_mean_size": 3.1}}}, {"quantity": "Cl 2p3/2 binding energy from the Fermi level, in eV", "methods_and_checks": ["Plane-wave PAW DFT in VASP 6.6.1, as the difference of total energies with and without a core hole, corrected on a surface for the hole's periodic images. Each functional takes the same structure, which r²SCAN+rVV10 in our DFT code relaxed, mostly from a learned potential's proposal. Each element's binding energies are tied to one measured line, so the functionals' agreement on their size shows little, and it's their changes between members that test them. The runs have a frozen core, and on our test molecules r²SCAN's 2p shifts of Al, Si, P and S were on average 6 to 7% larger than all-electron PySCF's, by up to 0.6 eV, and some metals' were off by as large a share or more. A small shift whose initial- and final-state parts nearly cancel can be off by a larger one. A member with unlike atoms of an element gives the sort that its note names. Unless the quantity names an element, that atom can be of another element from one member to the next, as the one that binds comes first. Outside metals each face has its own zero, its vacuum level, so a change of binding energy between faces includes that of their potentials, and spectra wouldn't show it as it stands. Members can differ in their site and coverage, and their own records have the known errors."], "members": [{"member": "bare Cu(111)", "note": "2p3/2 of Cl in SiCl2, bonded to Si; its sort is unchecked against measurements", "r²SCAN": 198.85, "RPBE": 198.87, "PBEsol": 198.85}, {"member": "bare Ru(0001)", "note": "2p3/2 of Cl in SiCl2, bonded to Si, and to Ru of the surface; its sort is unchecked against measurements", "r²SCAN": 198.73, "RPBE": 198.76, "PBEsol": 198.76}, {"member": "Ru(0001), with a quarter layer of O in hcp hollows (2×2)", "note": "2p3/2 of Cl in SiCl2, bonded to Si, and to Ru of the surface; its sort is unchecked against measurements", "r²SCAN": 198.77, "RPBE": 198.8, "PBEsol": 198.8}, {"member": "bare Mo(110)", "note": "2p3/2 of Cl in SiCl2, bonded to Si, and to Mo of the surface; its sort is unchecked against measurements", "r²SCAN": 198.92, "RPBE": 198.92, "PBEsol": 198.94}, {"member": "bare TiN(100)", "note": "2p3/2 of Cl in SiCl2, bonded to Si, and to Ti of the surface; its sort is unchecked against measurements", "r²SCAN": 200.01, "RPBE": 199.88, "PBEsol": 199.87}], "agreement": {"margin": 0.1, "all methods": {"on_each_member's_sign": {"agree": 5, "disagree": 0}, "on_each_pair's_order": {"agree": 6, "disagree": 0, "too_close_to_tell": 4}}, "RPBE against r²SCAN": {"on_each_member's_sign": {"agree": 5, "disagree": 0}, "on_each_pair's_order": {"agree": 7, "disagree": 0, "too_close_to_tell": 3}, "mean_difference": -0.01, "mean_absolute_difference_as_percent_of_the_mean_size": 0.0, "mean_absolute_difference_in_changes_between_members_as_percent_of_their_mean_size": 12.9}, "PBEsol against r²SCAN": {"on_each_member's_sign": {"agree": 5, "disagree": 0}, "on_each_pair's_order": {"agree": 6, "disagree": 0, "too_close_to_tell": 4}, "mean_difference": -0.012, "mean_absolute_difference_as_percent_of_the_mean_size": 0.0, "mean_absolute_difference_in_changes_between_members_as_percent_of_their_mean_size": 13.7}}}, {"quantity": "shift from free SiCl2's Cl bonded to Si, in eV", "methods_and_checks": ["Plane-wave PAW DFT in VASP 6.6.1, as the difference of total energies with and without a core hole, corrected on a surface for the hole's periodic images. Each functional takes the same structure, which r²SCAN+rVV10 in our DFT code relaxed, mostly from a learned potential's proposal. Each element's binding energies are tied to one measured line, so the functionals' agreement on their size shows little, and it's their changes between members that test them. The runs have a frozen core, and on our test molecules r²SCAN's 2p shifts of Al, Si, P and S were on average 6 to 7% larger than all-electron PySCF's, by up to 0.6 eV, and some metals' were off by as large a share or more. A small shift whose initial- and final-state parts nearly cancel can be off by a larger one. A member with unlike atoms of an element gives the sort that its note names. Unless the quantity names an element, that atom can be of another element from one member to the next, as the one that binds comes first. Outside metals each face has its own zero, its vacuum level, so a change of binding energy between faces includes that of their potentials, and spectra wouldn't show it as it stands. Members can differ in their site and coverage, and their own records have the known errors."], "members": [{"member": "bare Cu(111)", "note": "2p3/2 of Cl in SiCl2, bonded to Si; counted from free SiCl2's Cl bonded to Si; its sort is unchecked against measurements", "r²SCAN": -2.44, "RPBE": -2.58, "PBEsol": -2.38}, {"member": "bare Ru(0001)", "note": "2p3/2 of Cl in SiCl2, bonded to Si, and to Ru of the surface; counted from free SiCl2's Cl bonded to Si; its sort is unchecked against measurements", "r²SCAN": -2.35, "RPBE": -2.43, "PBEsol": -2.22}, {"member": "Ru(0001), with a quarter layer of O in hcp hollows (2×2)", "note": "2p3/2 of Cl in SiCl2, bonded to Si, and to Ru of the surface; counted from free SiCl2's Cl bonded to Si; its sort is unchecked against measurements", "r²SCAN": -2.15, "RPBE": -2.23, "PBEsol": -2.04}, {"member": "bare Mo(110)", "note": "2p3/2 of Cl in SiCl2, bonded to Si, and to Mo of the surface; counted from free SiCl2's Cl bonded to Si; its sort is unchecked against measurements", "r²SCAN": -2.58, "RPBE": -2.69, "PBEsol": -2.46}, {"member": "bare TiN(100)", "note": "2p3/2 of Cl in SiCl2, bonded to Si, and to Ti of the surface; counted from free SiCl2's Cl bonded to Si; its sort is unchecked against measurements", "r²SCAN": -3.42, "RPBE": -3.55, "PBEsol": -3.37}, {"member": "β-Si₃N₄(0001) with 6.0 NH₂ and 6.0 NH per nm²", "note": "2p3/2 of Cl in SiCl2, bonded to Si; counted from free SiCl2's Cl bonded to Si; its sort is unchecked against measurements", "r²SCAN": -3.47, "HSE06": -3.49, "PBEsol": -3.47}, {"member": "hydroxylated α-Al₂O₃(0001), with 15.3 bridging OH per nm²", "note": "2p3/2 of Cl in SiCl2, bonded to Si; counted from free SiCl2's Cl bonded to Si; its sort is unchecked against measurements", "r²SCAN": -2.94, "HSE06": -2.97, "PBEsol": -2.92}, {"member": "hydroxylated monoclinic HfO₂(-111), with 2.3 terminal OH and 2.3 bridging OH per nm²", "note": "2p3/2 of Cl in SiCl2, bonded to Si, and to Hf of the surface; counted from free SiCl2's Cl bonded to Si; its own record has a doubt; its sort is unchecked against measurements", "r²SCAN": -2.55, "HSE06": -2.54, "PBEsol": -2.56}, {"member": "amorphous SiO₂ with 4.1 OH per nm²", "note": "2p3/2 of Cl in SiCl2, bonded to Si; counted from free SiCl2's Cl bonded to Si; its sort is unchecked against measurements", "r²SCAN": -1.31, "HSE06": -1.3, "PBEsol": -1.31}, {"member": "α-cristobalite SiO₂(101) with 4.9 single silanols per nm²", "note": "2p3/2 of Cl in SiCl2, bonded to Si; counted from free SiCl2's Cl bonded to Si; its sort is unchecked against measurements", "r²SCAN": -1.42, "HSE06": -1.41, "PBEsol": -1.42}, {"member": "α-cristobalite SiO₂(101) with 2.4 OSiMe₃ and 2.4 OH per nm²", "note": "2p3/2 of Cl in SiCl2, bonded to Si; counted from free SiCl2's Cl bonded to Si; its sort is unchecked against measurements", "r²SCAN": -2.26, "HSE06": -2.28, "PBEsol": -2.31}], "agreement": {"margin": 0.1, "all methods": {"on_each_member's_sign": {"agree": 11, "disagree": 0}, "on_each_pair's_order": {"agree": 49, "disagree": 0, "too_close_to_tell": 6}}, "PBEsol against r²SCAN": {"on_each_member's_sign": {"agree": 11, "disagree": 0}, "on_each_pair's_order": {"agree": 49, "disagree": 0, "too_close_to_tell": 6}, "mean_difference": 0.0391, "mean_absolute_difference_as_percent_of_the_mean_size": 2.0, "mean_absolute_difference_in_changes_between_members_as_percent_of_their_mean_size": 8.7}, "HSE06 against r²SCAN": {"on_each_member's_sign": {"agree": 6, "disagree": 0}, "on_each_pair's_order": {"agree": 15, "disagree": 0}, "mean_difference": -0.00667, "mean_absolute_difference_as_percent_of_the_mean_size": 0.7, "mean_absolute_difference_in_changes_between_members_as_percent_of_their_mean_size": 2.0}, "RPBE against r²SCAN": {"on_each_member's_sign": {"agree": 5, "disagree": 0}, "on_each_pair's_order": {"agree": 9, "disagree": 0, "too_close_to_tell": 1}, "mean_difference": -0.108, "mean_absolute_difference_as_percent_of_the_mean_size": 4.2, "mean_absolute_difference_in_changes_between_members_as_percent_of_their_mean_size": 6.1}}}, {"quantity": "shift from the substrate's own line, of a surface atom that the species has changed, in eV", "methods_and_checks": ["Plane-wave PAW DFT in VASP 6.6.1, as the difference of total energies with and without a core hole, corrected on a surface for the hole's periodic images. Each functional takes the same structure, which r²SCAN+rVV10 in our DFT code relaxed, mostly from a learned potential's proposal. Each element's binding energies are tied to one measured line, so the functionals' agreement on their size shows little, and it's their changes between members that test them. The runs have a frozen core, and on our test molecules r²SCAN's 2p shifts of Al, Si, P and S were on average 6 to 7% larger than all-electron PySCF's, by up to 0.6 eV, and some metals' were off by as large a share or more. A small shift whose initial- and final-state parts nearly cancel can be off by a larger one. A member with unlike atoms of an element gives the sort that its note names. Unless the quantity names an element, that atom can be of another element from one member to the next, as the one that binds comes first. Outside metals each face has its own zero, its vacuum level, so a change of binding energy between faces includes that of their potentials, and spectra wouldn't show it as it stands. Members can differ in their site and coverage, and their own records have the known errors."], "members": [{"member": "bare Cu(111)", "note": "2p3/2 of surface Cu bonded to 9 Cu, and to Si of the species; the mean of 1 at -0.22 and 2 at 0.33 in r²SCAN; its sort is unchecked against measurements", "r²SCAN": 0.15, "RPBE": 0.14, "PBEsol": 0.14}, {"member": "bare Ru(0001)", "note": "3d5/2 of surface Ru bonded to 9 Ru, and to Si of the species; its sort is unchecked against measurements", "r²SCAN": -0.41, "RPBE": -0.4, "PBEsol": -0.41}, {"member": "Ru(0001), with a quarter layer of O in hcp hollows (2×2)", "note": "3d5/2 of surface Ru bonded to 9 Ru, and to Si of the species; its sort is unchecked against measurements", "r²SCAN": -0.27, "RPBE": -0.27, "PBEsol": -0.29}, {"member": "bare Mo(110)", "note": "3d5/2 of surface Mo bonded to 10 Mo, and to Si of the species; its sort is unchecked against measurements", "r²SCAN": -0.28, "RPBE": -0.28, "PBEsol": -0.29}, {"member": "bare TiN(100)", "note": "2p3/2 of surface Ti bonded to 5 N, and to Si of the species; its sort is unchecked against measurements", "r²SCAN": -0.12, "RPBE": -0.14, "PBEsol": -0.16}, {"member": "β-Si₃N₄(0001) with 6.0 NH₂ and 6.0 NH per nm²", "note": "1s of surface N bonded to 2 H and Si, and to Si of the species; its sort is unchecked against measurements", "r²SCAN": 2.56, "HSE06": 2.58, "PBEsol": 2.39}, {"member": "hydroxylated α-Al₂O₃(0001), with 15.3 bridging OH per nm²", "note": "1s of surface O bonded to H and Al, and to Si of the species; its sort is unchecked against measurements", "r²SCAN": 2.32, "HSE06": 2.32, "PBEsol": 2.17}, {"member": "hydroxylated monoclinic HfO₂(-111), with 2.3 terminal OH and 2.3 bridging OH per nm²", "note": "4f7/2 of surface Hf bonded to 6 O, and to Cl of the species; its own record has a doubt; its sort is unchecked against measurements. Its energy was slow to settle, probably as electrons drifted into a level that the hole pulls down, so every functional's value may include some or all of that transfer.", "HSE06": 0.26, "PBEsol": 0.2}, {"member": "amorphous SiO₂ with 4.1 OH per nm²", "note": "1s of surface O bonded to H and Si, and to Si of the species; its sort is unchecked against measurements", "r²SCAN": 0.93, "HSE06": 0.94, "PBEsol": 0.92}, {"member": "α-cristobalite SiO₂(101) with 4.9 single silanols per nm²", "note": "1s of surface O bonded to H and Si, and to Si of the species; its sort is unchecked against measurements", "r²SCAN": 1.56, "HSE06": 1.56, "PBEsol": 1.49}, {"member": "α-cristobalite SiO₂(101) with 2.4 OSiMe₃ and 2.4 OH per nm²", "note": "1s of surface O bonded to H and Si, and to Si of the species; its sort is unchecked against measurements", "r²SCAN": 1.68, "HSE06": 1.67, "PBEsol": 1.6}]}, {"quantity": "Si 2p3/2 binding energy from the clean face's vacuum level, in eV", "methods_and_checks": ["Plane-wave PAW DFT in VASP 6.6.1, as the difference of total energies with and without a core hole, corrected on a surface for the hole's periodic images. Each functional takes the same structure, which r²SCAN+rVV10 in our DFT code relaxed, mostly from a learned potential's proposal. Each element's binding energies are tied to one measured line, so the functionals' agreement on their size shows little, and it's their changes between members that test them. The runs have a frozen core, and on our test molecules r²SCAN's 2p shifts of Al, Si, P and S were on average 6 to 7% larger than all-electron PySCF's, by up to 0.6 eV, and some metals' were off by as large a share or more. A small shift whose initial- and final-state parts nearly cancel can be off by a larger one. A member with unlike atoms of an element gives the sort that its note names. Unless the quantity names an element, that atom can be of another element from one member to the next, as the one that binds comes first. Outside metals each face has its own zero, its vacuum level, so a change of binding energy between faces includes that of their potentials, and spectra wouldn't show it as it stands. Members can differ in their site and coverage, and their own records have the known errors."], "members": [{"member": "β-Si₃N₄(0001) with 6.0 NH₂ and 6.0 NH per nm²", "note": "2p3/2 of Si in SiCl2, bonded to 2 Cl, and to N of the surface; its sort is unchecked against measurements", "r²SCAN": 105.24, "HSE06": 105.35, "PBEsol": 105.24}, {"member": "hydroxylated α-Al₂O₃(0001), with 15.3 bridging OH per nm²", "note": "2p3/2 of Si in SiCl2, bonded to 2 Cl, and to O of the surface; its sort is unchecked against measurements", "r²SCAN": 105.86, "HSE06": 105.96, "PBEsol": 105.87}, {"member": "hydroxylated monoclinic HfO₂(-111), with 2.3 terminal OH and 2.3 bridging OH per nm²", "note": "2p3/2 of Si in SiCl2, bonded to 2 Cl, and to O of the surface; its own record has a doubt; its sort is unchecked against measurements", "r²SCAN": 106.68, "HSE06": 106.85, "PBEsol": 106.64}, {"member": "amorphous SiO₂ with 4.1 OH per nm²", "note": "2p3/2 of Si in SiCl2, bonded to 2 Cl, and to O of the surface; its sort is unchecked against measurements", "r²SCAN": 107.84, "HSE06": 108.0, "PBEsol": 107.83}, {"member": "α-cristobalite SiO₂(101) with 4.9 single silanols per nm²", "note": "2p3/2 of Si in SiCl2, bonded to 2 Cl, and to O of the surface; its sort is unchecked against measurements", "r²SCAN": 107.82, "HSE06": 108.0, "PBEsol": 107.8}, {"member": "α-cristobalite SiO₂(101) with 2.4 OSiMe₃ and 2.4 OH per nm²", "note": "2p3/2 of Si in SiCl2, bonded to 2 Cl, and to O of the surface; its sort is unchecked against measurements", "r²SCAN": 106.97, "HSE06": 107.14, "PBEsol": 106.93}], "agreement": {"margin": 0.1, "all methods": {"on_each_member's_sign": {"agree": 6, "disagree": 0}, "on_each_pair's_order": {"agree": 14, "disagree": 0, "too_close_to_tell": 1}}, "HSE06 against r²SCAN": {"on_each_member's_sign": {"agree": 6, "disagree": 0}, "on_each_pair's_order": {"agree": 14, "disagree": 0, "too_close_to_tell": 1}, "mean_difference": 0.148, "mean_absolute_difference_as_percent_of_the_mean_size": 0.1, "mean_absolute_difference_in_changes_between_members_as_percent_of_their_mean_size": 3.1}, "PBEsol against r²SCAN": {"on_each_member's_sign": {"agree": 6, "disagree": 0}, "on_each_pair's_order": {"agree": 14, "disagree": 0, "too_close_to_tell": 1}, "mean_difference": -0.0167, "mean_absolute_difference_as_percent_of_the_mean_size": 0.0, "mean_absolute_difference_in_changes_between_members_as_percent_of_their_mean_size": 2.0}}}, {"quantity": "Cl 2p3/2 binding energy from the clean face's vacuum level, in eV", "methods_and_checks": ["Plane-wave PAW DFT in VASP 6.6.1, as the difference of total energies with and without a core hole, corrected on a surface for the hole's periodic images. Each functional takes the same structure, which r²SCAN+rVV10 in our DFT code relaxed, mostly from a learned potential's proposal. Each element's binding energies are tied to one measured line, so the functionals' agreement on their size shows little, and it's their changes between members that test them. The runs have a frozen core, and on our test molecules r²SCAN's 2p shifts of Al, Si, P and S were on average 6 to 7% larger than all-electron PySCF's, by up to 0.6 eV, and some metals' were off by as large a share or more. A small shift whose initial- and final-state parts nearly cancel can be off by a larger one. A member with unlike atoms of an element gives the sort that its note names. Unless the quantity names an element, that atom can be of another element from one member to the next, as the one that binds comes first. Outside metals each face has its own zero, its vacuum level, so a change of binding energy between faces includes that of their potentials, and spectra wouldn't show it as it stands. Members can differ in their site and coverage, and their own records have the known errors."], "members": [{"member": "β-Si₃N₄(0001) with 6.0 NH₂ and 6.0 NH per nm²", "note": "2p3/2 of Cl in SiCl2, bonded to Si; its sort is unchecked against measurements", "r²SCAN": 202.67, "HSE06": 202.61, "PBEsol": 202.68}, {"member": "hydroxylated α-Al₂O₃(0001), with 15.3 bridging OH per nm²", "note": "2p3/2 of Cl in SiCl2, bonded to Si; its sort is unchecked against measurements", "r²SCAN": 203.19, "HSE06": 203.13, "PBEsol": 203.23}, {"member": "hydroxylated monoclinic HfO₂(-111), with 2.3 terminal OH and 2.3 bridging OH per nm²", "note": "2p3/2 of Cl in SiCl2, bonded to Si, and to Hf of the surface; its own record has a doubt; its sort is unchecked against measurements", "r²SCAN": 203.58, "HSE06": 203.56, "PBEsol": 203.59}, {"member": "amorphous SiO₂ with 4.1 OH per nm²", "note": "2p3/2 of Cl in SiCl2, bonded to Si; its sort is unchecked against measurements", "r²SCAN": 204.82, "HSE06": 204.8, "PBEsol": 204.84}, {"member": "α-cristobalite SiO₂(101) with 4.9 single silanols per nm²", "note": "2p3/2 of Cl in SiCl2, bonded to Si; its sort is unchecked against measurements", "r²SCAN": 204.71, "HSE06": 204.69, "PBEsol": 204.72}, {"member": "α-cristobalite SiO₂(101) with 2.4 OSiMe₃ and 2.4 OH per nm²", "note": "2p3/2 of Cl in SiCl2, bonded to Si; its sort is unchecked against measurements", "r²SCAN": 203.87, "HSE06": 203.81, "PBEsol": 203.84}], "agreement": {"margin": 0.1, "all methods": {"on_each_member's_sign": {"agree": 6, "disagree": 0}, "on_each_pair's_order": {"agree": 15, "disagree": 0}}, "HSE06 against r²SCAN": {"on_each_member's_sign": {"agree": 6, "disagree": 0}, "on_each_pair's_order": {"agree": 15, "disagree": 0}, "mean_difference": -0.04, "mean_absolute_difference_as_percent_of_the_mean_size": 0.0, "mean_absolute_difference_in_changes_between_members_as_percent_of_their_mean_size": 2.3}, "PBEsol against r²SCAN": {"on_each_member's_sign": {"agree": 6, "disagree": 0}, "on_each_pair's_order": {"agree": 15, "disagree": 0}, "mean_difference": 0.01, "mean_absolute_difference_as_percent_of_the_mean_size": 0.0, "mean_absolute_difference_in_changes_between_members_as_percent_of_their_mean_size": 2.4}}}]}